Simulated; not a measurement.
{"formula": "Gd3GaO6", "space_group": "Cmc2_1", "property": "thermal expansion", "method": {"name": "the quasi-harmonic approximation to first order (Grüneisen's relation), by finite displacements in r²SCAN", "program": "The DFT code for the forces and stresses, with our own scripts for the phonons and their sums", "known_error": "In our test of r²SCAN on 31 insulators without moments, mostly simple and all bonded in three dimensions, the mean coefficient near 300 K was typically 9% from the measured one, and nine in ten were within 20%, while the seven whose axes were compared, all uniaxial, were typically 1 × 10⁻⁶/K off along an axis and 4 at worst, which a crystal that expands more may exceed."}, "notes": ["The phonons are frozen waves at 2 special wavevectors, in supercells of up to 40 atoms, with the crystal pulled and pushed by up to 0.8%.", "The modes and the stiffness are kept as at 0 K, so above 300 K a real crystal's coefficient usually rises further than these do.", "The full quasi-harmonic approximation, which lets the crystal soften as it swells and here, as a simplification, takes each frequency as a straight line in the strain, tends to overshoot in insulators.", "The listed modes are at the volume of 0 K, and their Grüneisen parameters are for pressure from all sides. A single mode's is less sure than a group's, above all at a low frequency.", "Left out are defects, melting and other changes of phase, and any anharmonicity beyond the modes' shift with strain.", "The spins are held in their order of 0 K at every temperature, so the change of volume as that order is lost, as in Invar, is left out too, as is their heat capacity.", "Heat's excitation of an ion's low-lying d or f levels isn't calculated, so where such levels are unequally filled the axes can be far off.", "A mean coefficient is over the directions, and at one temperature unless a range is named. The bulk moduli are Reuss's bound. Those at 0 and 300 K are the static lattice's at those temperatures' volumes, so they have only the softening that comes from swelling. The modes are grouped by frequency, and their Grüneisen parameters are weighted by heat capacity. Those, the thermal pressures and any compliances are at the volume of 0 K with zero-point motion, and the mean coefficient is the thermal pressure over three times the modulus there.", "Wavevectors q are in the reciprocal axes of the conventional cell.", "The remaining notes are on the crystal's structure and ground state.", "The gap in r²SCAN is typically 20 to 30% too narrow, by our tests.", "r²SCAN can choose the wrong magnetic order, or give one to a crystal that really has none."], "caution": "The crystal's structure or ground state is in some doubt; see the notes after the results.", "structure": {"cell": {"a": 8.985, "b": 11.263, "c": 5.477}, "sites": [["Gd", "4a", 0, 0.1032, 0], ["Gd", "8b", 0.193, 0.3944, 0.0452], ["Ga", "4a", 0, 0.3074, 0.5777], ["O", "4a", 0, 0.2845, 0.2456], ["O", "4a", 0, 0.4595, 0.7143], ["O", "8b", 0.1562, 0.2375, 0.7508], ["O", "8b", 0.16, 0.0152, 0.2741]], "relaxed_in": "r²SCAN", "starting_structure": "a measured one from the Crystallography Open Database"}, "values": {"mean_linear_expansion_at_300_K_1e-6_per_K": 8.2, "expansion_by_axis_at_300_K_1e-6_per_K": {"a": 8.9, "b": 9.3, "c": 6.5}, "thermal_pressure_by_axis_at_300_K_MPa_per_K": {"a": 3.5, "b": 3.4, "c": 3.5}, "compliances_at_0_K_per_TPa": {"S11": 5.0, "S22": 5.28, "S33": 4.34, "S12": -1.24, "S13": -1.22, "S23": -1.3}, "mean_linear_expansion_by_temperature_1e-6_per_K": {"100 K": 3.9, "200 K": 6.9, "300 K": 8.2, "400 K": 8.9, "500 K": 9.2, "700 K": 9.5, "1000 K": 9.7, "1300 K": 9.8}, "mean_linear_expansion_from_300_to_1000_K_1e-6_per_K": 9.3, "fully_quasi_harmonic_expansion_at_300_K_1e-6_per_K": 8.5, "mean_gruneisen_parameter_at_300_K": 1.45, "mean_frequency_by_third_of_the_modes_cm-1": {"lowest": 124, "middle": 291, "highest": 520}, "gruneisen_parameter_by_third_of_the_modes": {"lowest": 1.5, "middle": 1.6, "highest": 1.1}, "part_of_mean_expansion_by_third_of_the_modes_1e-6_per_K": {"lowest": 3.4, "middle": 3.2, "highest": 1.6}, "thermal_pressure_at_300_K_MPa_per_K": 3.5, "zero_point_swelling_percent_of_volume": 0.61, "volume_at_300_K_Å3_per_atom": 14.0, "density_at_300_K_g_per_cm3": 7.56, "static_bulk_modulus_GPa": 144, "bulk_modulus_at_0_K_GPa": 141, "bulk_modulus_at_300_K_GPa": 138, "heat_capacity_at_constant_pressure_at_300_K_J_per_K_mol_atoms": 20.4, "specific_heat_at_300_K_J_per_g_K": 0.32, "calculated_wavevectors": [{"at": "q = (1/2, 1/2, 0)", "percent_of_zone": 50.0, "modes_as_cm-1_and_gruneisen_parameter": [[58, 0.9], [64, 0.7], [64, 0.5], [70, 2.0], [92, 2.8], [103, 2.3], [109, 1.9], [118, 0.5], [119, 1.4], [122, 1.9], [125, 1.6], [126, 1.6], [132, 1.6], [133, 1.0], [139, 1.4], [160, 2.9], [167, 1.6], [172, 1.91], [179, 1.24], [181, 1.96], [194, 1.42], [202, 1.13], [210, 1.66], [213, 1.53], [231, 1.8], [245, 1.81], [251, 1.99], [284, 1.59], [301, 1.39], [306, 1.34], [314, 1.71], [319, 1.77], [319, 1.35], [328, 1.38], [334, 1.61], [336, 1.69], [344, 1.79], [347, 1.67], [360, 1.32], [360, 1.62], [374, 1.58], [384, 1.27], [389, 1.35], [405, 1.35], [425, 1.56], [426, 1.16], [480, 1.23], [481, 1.24], [502, 0.9], [536, 1.1], [551, 1.08], [562, 0.83], [564, 0.8], [578, 1.03], [591, 1.07], [607, 1.27], [616, 0.86], [620, 1.17], [654, 0.8], [656, 0.76]]}, {"at": "q = (1/2, 1/2, 1/2)", "percent_of_zone": 50.0, "modes_as_cm-1_and_gruneisen_parameter": [[75, 1.6], [75, 1.6], [88, 1.5], [88, 1.5], [96, 1.6], [96, 1.6], [106, 1.1], [106, 1.1], [115, 0.9], [115, 0.9], [120, 1.1], [120, 1.1], [142, 1.8], [142, 1.8], [162, 1.2], [162, 1.2], [177, 1.67], [177, 1.67], [178, 1.63], [178, 1.63], [190, 1.34], [190, 1.34], [212, 1.87], [212, 1.87], [242, 1.97], [242, 1.97], [272, 2.23], [272, 2.23], [294, 1.97], [294, 1.97], [315, 1.55], [315, 1.55], [333, 1.47], [333, 1.47], [341, 1.28], [341, 1.28], [354, 1.15], [354, 1.15], [370, 1.45], [370, 1.45], [390, 1.43], [390, 1.43], [414, 1.23], [414, 1.23], [430, 1.27], [430, 1.27], [492, 1.22], [492, 1.22], [501, 1.14], [501, 1.14], [534, 1.12], [534, 1.12], [560, 0.88], [560, 0.88], [588, 0.94], [588, 0.94], [634, 1.02], [634, 1.02], [652, 0.91], [652, 0.91]]}]}, "measured": ["Measured: linear thermal expansion coefficient 9.76 10⁻⁶/K (polycrystal, 298 to 1273 K, high-temperature X-ray diffraction).", "Measured: volume 13.89 Å³/atom (diffraction)."], "ground_state": {"method": "r²SCAN", "program": "dft", "energy_above_hull_meV_per_atom": 0, "magnetic_order": "antiferromagnetic", "kind_of_order_is_decided_in_this_method": false}, "notes_on_the_results": {"notes": ["As a check, a set that samples the zone more coarsely (one special wavevector, in a supercell of 40 atoms) gives a mean coefficient of 8.4 × 10⁻⁶/K and a mean Grüneisen parameter of 1.47, both at 300 K. Along an axis the two sets' coefficients differ by up to 0.5 × 10⁻⁶/K. Both sets were chosen by the learned potential PET-OMat, which gives 10.4 × 10⁻⁶/K for the mean coefficient at 300 K, on a structure that the potential relaxed and DFT didn't.", "In the coarser set of wavevectors, the Grüneisen parameters of the groups of modes differ by up to 0.08, and their mean frequencies by up to 2%.", "No mode at these wavevectors has a negative Grüneisen parameter.", "In DFT the crystal has no imaginary mode at the wavevectors that were calculated for these numbers, near the volume that zero-point motion gives it. It is stable throughout the zone in the learned potential PET-OMat, on a structure that the potential relaxed and DFT didn't.", "A separate calculation of its harmonic spectrum, by frozen waves, found no imaginary mode at its own wavevectors.", "The remaining notes are on the crystal's structure and ground state.", "The magnetic order is undecided, since the lowest states are too close to rank with confidence."]}, "run_times": {"this_property": ["The learned potential PET-OMat, relaxation, and quasi-harmonic phonons in supercells (20-atom unit cell): 4.0 min on 4 vCPUs (Intel Xeon).", "r²SCAN single point, 408 runs (spin-polarised): from 22 s (20 atoms, 90 k-points) to 67 s (40 atoms, 24 k-points) on 16 vCPUs, summing to 5.6 h.", "Together these used 90 vCPU-hours."]}}